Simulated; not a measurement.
{"formula": "Pd5Ag4Au", "space_group": "P4/mmm", "property": "Bader charges", "method": {"name": "r²SCAN, with Bader's analysis of the density", "program": "our DFT code", "known_error": "In our tests on over 100 crystals, our DFT code's and VASP's mean charges of an element differed by 0.01 e in the median, and by about 0.3 e at most, in perchlorates, where our DFT code's match a calculation with all the electrons."}, "notes": ["Sites are numbered by element in the order of the structure's list, and are given only where an element's atoms differ by 0.05 e or more.", "A Bader charge is not an oxidation state: in a salt it's usually smaller, and in an alloy it also counts how the atoms share the space.", "Our own script averages the atoms' charges, and gives any maximum of the density on a bond between two like atoms of a non-metal or metalloid to those atoms.", "Electrons between the atoms, as in an electride, count as an atom's unless the density has a maximum there.", "The values leave out spin–orbit coupling."], "values": {"mean_charges_e": {"Pd": -0.09, "Ag": 0.13, "Au": -0.07}, "charges_of_unlike_sites_e": {"Pd1": -0.13, "Pd2": -0.13, "Pd3": -0.03}, "mean_basin_volumes_Å3": {"Pd": 16.2, "Ag": 15.5, "Au": 17.1}}, "structure": {"cell": {"a": 2.824, "c": 20.099}, "sites": [["Pd", "1a", 0, 0, 0], ["Pd", "2g", 0, 0, 0.1997], ["Pd", "2g", 0, 0, 0.3994], ["Ag", "2h", 0.5, 0.5, 0.0999], ["Ag", "2h", 0.5, 0.5, 0.2996], ["Au", "1d", 0.5, 0.5, 0.5]], "relaxed_in": "r²SCAN", "starting_structure": "a calculated one from the Alexandria database"}, "ground_state": {"method": "r²SCAN", "program": "our DFT code", "energy_above_hull_meV_per_atom": 20, "magnetic_order": "none"}, "run_times": {"this_property": ["Our DFT code, r²SCAN single point with Bader charges (10 atoms, 576 k-points): 32 s on 4 vCPUs (AMD EPYC)."]}}